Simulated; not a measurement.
{"formula": "Mg30NiFeO32", "space_group": "P4/mmm", "property": "Bader charges", "method": {"name": "r²SCAN+U (U = 2.4 eV on Ni and 2.5 eV on Fe), with Bader's analysis of the density", "program": "our DFT code", "known_error": "In our tests on over 100 crystals, our DFT code's and VASP's mean charges of an element differed by 0.01 e in the median, and by about 0.3 e at most, in perchlorates, where our DFT code's match a calculation with all the electrons."}, "notes": ["Sites are numbered by element in the order of the structure's list, and are given only where an element's atoms differ by 0.05 e or more.", "A Bader charge is not an oxidation state: in a salt it's usually smaller, and in an alloy it also counts how the atoms share the space.", "Our own script averages the atoms' charges, and gives any maximum of the density on a bond between two like atoms of a non-metal or metalloid to those atoms.", "The remaining notes are on the crystal's structure and ground state.", "In our tests on oxides, the gap in r²SCAN with a U missed measured ones by 0.5 eV on average, and was about as often too wide as too narrow.", "r²SCAN+U can choose the wrong magnetic order, or give one to a crystal that really has none."], "caution": "The crystal's structure or ground state is in some doubt; see the notes after the results.", "values": {"mean_charges_e": {"Mg": 1.74, "Ni": 1.24, "Fe": 1.39, "O": -1.72}, "charges_of_unlike_sites_e": {"O1": -1.74, "O2": -1.6, "O3": -1.74, "O4": -1.74, "O5": -1.74, "O6": -1.66, "O7": -1.69, "O8": -1.74}, "mean_basin_volumes_Å3": {"Mg": 4.5, "Ni": 8.8, "Fe": 8.9, "O": 13.9}}, "structure": {"cell": {"a": 8.425, "c": 8.403}, "sites": [["Mg", "1a", 0, 0, 0], ["Mg", "1b", 0, 0, 0.5], ["Mg", "2e", 0, 0.5, 0.5], ["Mg", "2f", 0, 0.5, 0], ["Mg", "4j", 0.2505, 0.2505, 0], ["Mg", "4k", 0.2503, 0.2503, 0.5], ["Mg", "8s", 0.2499, 0, 0.2501], ["Mg", "8t", 0.2492, 0.5, 0.2495], ["Ni", "1c", 0.5, 0.5, 0], ["Fe", "1d", 0.5, 0.5, 0.5], ["O", "2g", 0, 0, 0.2496], ["O", "2h", 0.5, 0.5, 0.2509], ["O", "4i", 0, 0.5, 0.2487], ["O", "4l", 0.2501, 0, 0], ["O", "4m", 0.2492, 0, 0.5], ["O", "4n", 0.2493, 0.5, 0], ["O", "4o", 0.2434, 0.5, 0.5], ["O", "8r", 0.2505, 0.2505, 0.2498]], "relaxed_in": "r²SCAN+U (U = 2.4 eV on Ni and 2.5 eV on Fe)", "starting_structure": "a calculated one from the Materials Project"}, "ground_state": {"method": "r²SCAN+U", "program": "our DFT code", "energy_above_hull_meV_per_atom": 5, "magnetic_order": "ferrimagnetic", "kind_of_order_is_decided_in_this_method": false}, "notes_on_the_results": {"notes": ["The remaining notes are on the crystal's structure and ground state.", "The lowest calculated mixture of competing phases rests on the fitted energy of Ni, with which that metal's compounds are usually off by 0.1 eV for each of its atoms, and seldom by over 0.3. Alloys and other metal-rich compounds of Ni are left out in r²SCAN+U, and one of them might lower the mixture.", "The magnetic order is undecided, since the lowest states are too close to rank with confidence."]}, "run_times": {"this_property": ["Our DFT code, r²SCAN+U single point with Bader charges (64 atoms, 96 k-points, spin-polarised): 90 s on 16 vCPUs (AMD EPYC)."]}}